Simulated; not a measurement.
{"formula": "Ba2AgGe3", "space_group": "Fddd", "property": "relaxed structure and formation energy", "method": {"name": "r²SCAN", "program": "dft", "known_error": "On alloys and other crystals with few anions or none in our tests, it missed measured formation enthalpies by 0.05 eV per atom and volumes by 1.5% on average. Its competing phases and elements may have used any of our builds. Put on one zero, their energies agreed within 0.13 meV per atom in nine of ten, but about one magnetic run in fifty ended in another state."}, "notes": ["A learned potential took the relaxation's first steps, and DFT finished it. No distortion of lower symmetry was looked for, except any that an order of spins or orbitals brings, so the crystal may be unstable against one.", "The hull is built from a list of measured and predicted phases of these elements, in the same method. Most of those were relaxed by a learned potential and then loosely by DFT, which in a few left the potential's cell as it was.", "In our tests the cohesive energies of 22 transition metals missed by 0.4 eV per atom on average, and a compound carries its elements' errors in proportion.", "A label such as Ba1 counts that element's sites, in the structure's order.", "The formation energy is relative to bcc Ba, fcc Ag and diamond Ge.", "Our list of phases has no other structure of this formula, so none was compared."], "caution": "Some of these results are doubtful; see the notes after them.", "values": {"formation_energy_eV_per_atom": -0.621, "energy_above_hull_meV_per_atom": 0, "cohesive_energy_eV_per_atom": 3.72, "band_gap_eV": 0.0, "states_at_fermi_level_per_eV_per_atom": 0.06, "unenhanced_sommerfeld_coefficient_mJ_per_K2_per_mol_of_atoms": 0.14, "density_g_per_cm3": 5.92, "volume_Å3_per_atom": 28.07, "magnetic_order": "none", "dimensions_of_bonding": 3, "is_polar": false, "nearest_neighbours_Å": {"Ge–Ge": 2.5, "Ag–Ge": 2.62, "Ba–Ge": 3.42}, "neighbours": {"Ba1": "8 Ge at 3.50 to 3.65 Å and 4 Ag (2 at 3.55 and 2 at 3.57 Å)", "Ba2": "10 Ge at 3.42 to 3.67 Å and 2 Ag at 3.57 Å", "Ag": "3 Ge (1 at 2.62 and 2 at 2.63 Å) and 6 Ba (2 at 3.55 and 4 at 3.57 Å)", "Ge1": "2 Ge at 2.50 Å, 1 Ag at 2.62 Å and 6 Ba (2 at 3.51 and 4 at 3.59 Å)", "Ge2": "2 Ge at 2.50 Å, 1 Ag at 2.63 Å and 6 Ba at 3.42 to 3.67 Å"}, "lowest_mixture_of_other_formulas": [{"formula": "Ba3Ag2Ge4", "space_group": "C2/m", "share_of_atoms": 0.75, "formation_energy_eV_per_atom": -0.549, "structure_is_from": "Alexandria"}, {"formula": "BaGe2", "space_group": "Pnma", "share_of_atoms": 0.25, "formation_energy_eV_per_atom": -0.631, "structure_is_from": "the Materials Project"}], "energy_above_that_mixture_meV_per_atom": -52}, "structure": {"origin_choice": 2, "cell": {"a": 8.871, "b": 15.368, "c": 19.764}, "sites": [["Ba", "16g", 0.125, 0.125, 0.001], ["Ba", "16g", 0.125, 0.125, 0.5007], ["Ag", "16f", 0.125, 0.2918, 0.125], ["Ge", "16f", 0.125, 0.4623, 0.125], ["Ge", "32h", 0.1182, 0.2938, 0.8805]], "relaxed_in": "r²SCAN", "before_relaxation": {"source": "a guess, made by putting other elements into another crystal's structure, and relaxing or resizing it with learned potentials", "space_group": "Fddd", "origin_choice": 2, "cell": {"a": 8.867, "b": 15.371, "c": 19.776}, "sites": [["Ba", "16g", 0.125, 0.125, 0.0005], ["Ba", "16g", 0.125, 0.125, 0.4998], ["Ag", "16f", 0.125, 0.2922, 0.125], ["Ge", "16f", 0.125, 0.4628, 0.125], ["Ge", "32h", 0.1189, 0.2938, 0.8794]]}}, "notes_on_the_results": {"notes": ["The states at the Fermi level are averaged over about 0.1 eV. Its bands overlap so little that this average may be what gives it most of them, so they and the Sommerfeld coefficient are only rough.", "The relaxed crystal is itself among the listed phases, one built by analogy with a form of Ba₂AgSi₃.", "No moments survive from a start with parallel spins.", "Any gap is under 0.05 eV, as the valence and conduction bands touch or nearly do.", "Its bands, in r²SCAN, touch or overlap only slightly, and that functional can close a real gap."]}, "run_times": {"relaxation_and_ground_state": ["The learned potential PET-MAD, first guess at the structure, which DFT may not use (24 atoms): 7 s on 4 vCPUs (AMD EPYC).", "r²SCAN single point, 4 runs (24 atoms): from 6 s (4×4×4 k-mesh, light settings) to 35 s (160 k-points) on 16 vCPUs, summing to 99 s.", "r²SCAN relaxation (24 atoms, 75 k-points, 4 steps): 19 s on 16 vCPUs (Intel Xeon).", "r²SCAN single point with band energies, 4 runs (24 atoms, 96 k-points): from 10 s (bands at 6 k-points) to 79 s (bands at 77 k-points) on 16 vCPUs, summing to 2.1 min.", "Together these used 65 vCPU-minutes."]}}